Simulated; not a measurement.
{"material": "amorphous SiO₂/largely crystalline HfO₂ with an oxide layer of 75% Ti and 25% Ga", "family": "dipole layers between amorphous silica and largely crystalline hafnia", "design": {"dopant": "Ga", "codopant": "Ti", "share": 75}, "added_cations_1e14_per_cm2": {"Ga": 1.81, "Ti": 5.44}, "method": "Learned potentials made this structure. NEP89 quenched the two films, and PET-MAD relaxed them, and then, with every mass set to 25 u, melted the middle of the stack at 5000 K, held it at 3200 K for 4.5 ps, cooled it to 1400 K in 9 ps and then to 100 K, and relaxed it. r²SCAN at 500 eV (PAW, Γ point, dipole correction) then relaxed it for up to 12 steps, towards 0.12 eV/Å. Atoms tagged 0 stayed where the potentials put them, and those tagged 2 moved as one body. The undoped stacks' and crystalline oxides' values were calculated beforehand in the DFT code, with the same PAW files. A threshold shift is the vacuum step of a blank, which is the same stack with a layer of HfO₂, less this stack's.", "check_against_measurements": "This method missed its check: for six elements, differences between mean shifts were 0.32 V off, where 0.25 was allowed and predicting no change gives 0.44. That supports a large change's direction, and not its size. The other quantities are unchecked. No measured shift was compared for Ga. Measured with Ti alone, in other stacks: about +0.25 V for 1 nm of its oxide (Maeng et al., Applied Physics Letters 96, 082905, 2010).", "limits": "There is no silicon channel, gate metal or fixed charge, and the layer was put at the interface by hand. The potentials have no explicit long-range electrostatics. PET-MAD's energies favour large dipoles more than r²SCAN's do, so it probably exaggerates differences between layers. The slab's free faces can set its gap. The melt's height is fixed by an assumed volume for each oxide, which the added thickness mostly repeats.", "note": "This is one small glass. Its step scatters from glass to glass by 0.6 to 1.2 V, depending on the layer, so only the mean of many is a prediction. A state's shares are as the DFT code divides it among the atoms, and another division would give other shares.", "zero_of_the_shifts": "The blank only adds HfO₂ to HfO₂, which should shift nothing, yet its vacuum step lies 0.26 ± 0.05 V from that of the stack with no layer, for an unknown cause. So the zero of these shifts is unsure by about that much, and those from the blank were mostly more negative than the measured ones.", "threshold_shift_of_all_cells_V": {"mean": 0.003, "standard_error": 0.065, "cells": 126, "mean_from_the_stack_with_no_layer": 0.259}, "left_out_of_the_mean_because": "the gap was under 0.2 eV", "r2SCAN": {"vacuum_step_hafnia_less_silica_eV": -3.35, "slab_gap_eV": 0.039, "highest_filled_state_shares": {"O": 0.95, "Si": 0.05, "Hf": 0.0, "Ti": 0.0, "Ga": 0.0}, "lowest_empty_state_shares": {"O": 0.22, "Si": 0.0, "Hf": 0.07, "Ti": 0.71, "Ga": 0.0}, "threshold_shift_V": 1.528, "largest_force_left_eV_per_angstrom": 0.388, "dopants": {"Ga": {"effective_coordination_number": 4.11, "oxygen_bond_angstrom": 1.874, "share_of_its_oxygens_on_Si": 0.71, "share_of_its_oxygens_on_Hf": 0.0}, "Ti": {"effective_coordination_number": 4.46, "oxygen_bond_angstrom": 1.875, "share_of_its_oxygens_on_Si": 0.36, "share_of_its_oxygens_on_Hf": 0.56}}, "Si_O_Si_bridges": 39, "oxygens_on_one_Si": 18, "O_O_bonds": 0}, "structure_from_the_learned_potentials": {"cell_angstrom": [10.5, 10.5, 29.0], "elements": "O O Si O O O O O O Si Si Si Si O O Si O Si O O O Si Si O O Si O O Si O O O O Si O Si Si O O Si O O O O O O O O Si O O O Si O O O O Si Si Si Si O Si Si O O O O O Si O O Hf O O Hf O Hf Hf O O O Hf Hf O O Hf O Hf O Hf O O O Hf O Hf O O O O O Hf O O O O O O O O O O O O O O O O Hf O O Hf Hf O O O Hf O O Hf Hf O O O Hf O O Hf Hf O Hf Hf Hf Ti O Ga Ti O O Ti O O O O O Ga O Ti O O Ti O O Ti O O", "tags": "11001001010010001110111011101010100111100110100101100101011000010011101021212121212121112222221211111221222211121111211111121122221122221221212211111111111111111111111", "positions_angstrom": [[9.034, 3.756, 12.368], [4.553, 8.691, 10.008], [0.344, 5.976, 6.301], [9.718, 9.804, 5.49], [6.749, 3.176, 13.58], [4.152, 6.838, 7.988], [7.251, 0.693, 5.374], [6.97, 5.062, 11.714], [0.529, 8.757, 7.608], [6.958, 0.851, 11.187], [0.458, 9.596, 8.98], [3.5, 6.407, 6.561], [8.82, 8.067, 10.804], [6.832, 5.11, 6.851], [0.654, 3.058, 8.033], [5.507, 4.121, 6.72], [7.092, 0.054, 9.797], [1.763, 8.932, 11.698], [5.209, 5.569, 9.949], [6.113, 8.684, 7.994], [1.777, 2.658, 10.665], [4.373, 4.218, 9.476], [6.741, 5.906, 10.347], [4.323, 5.068, 6.104], [0.598, 9.803, 12.437], [3.016, 2.858, 14.543], [6.486, 4.836, 15.61], [5.189, 3.599, 8.228], [1.351, 3.638, 9.375], [5.562, 2.706, 5.848], [1.896, 7.428, 12.376], [8.28, 10.356, 7.577], [6.923, 2.485, 11.047], [6.818, 10.139, 8.26], [4.544, 0.043, 5.458], [2.996, 3.127, 11.638], [9.647, 3.113, 16.964], [5.607, 0.126, 11.771], [1.516, 8.958, 10.097], [5.759, 1.071, 6.011], [3.595, 9.379, 7.608], [5.362, 8.136, 12.496], [2.804, 4.697, 12.118], [9.48, 6.137, 7.231], [6.354, 2.184, 16.008], [8.721, 3.647, 7.581], [3.735, 7.748, 5.599], [9.328, 4.129, 15.642], [0.486, 8.895, 5.974], [0.285, 4.658, 9.985], [7.817, 5.468, 9.239], [1.92, 6.02, 6.779], [4.563, 8.34, 8.412], [4.345, 3.176, 10.74], [1.916, 9.595, 5.529], [2.806, 4.389, 9.048], [0.292, 7.362, 5.405], [4.686, 9.286, 11.521], [6.026, 3.367, 14.99], [8.717, 0.44, 6.106], [3.476, 9.358, 5.98], [0.119, 4.393, 5.822], [10.071, 3.192, 6.816], [7.427, 3.564, 12.153], [9.642, 1.796, 6.104], [0.574, 0.648, 8.604], [3.197, 9.641, 12.01], [3.133, 2.271, 13.021], [0.026, 1.903, 16.45], [8.234, 5.179, 7.718], [8.237, 0.77, 12.195], [5.866, 0.78, 7.607], [6.614, 5.912, 22.099], [1.776, 3.888, 14.647], [4.865, 7.026, 21.808], [4.866, 6.27, 15.903], [6.613, 4.539, 23.572], [4.948, 4.431, 19.45], [1.367, 3.249, 23.2], [3.208, 5.467, 19.953], [3.116, 4.54, 23.57], [6.63, 0.403, 19.892], [8.366, 8.499, 23.195], [3.088, 1.705, 17.675], [1.368, 9.754, 21.613], [9.307, 7.241, 16.276], [8.32, 4.213, 19.411], [10.422, 1.784, 13.665], [3.114, 5.912, 22.097], [3.115, 9.789, 23.571], [10.115, 0.666, 22.095], [10.115, 4.542, 23.572], [3.115, 2.099, 23.626], [6.615, 7.349, 23.624], [1.351, 9.971, 19.563], [1.367, 4.503, 21.616], [9.911, 6.777, 18.195], [8.15, 5.537, 17.891], [3.092, 0.581, 20.014], [5.134, 5.699, 17.879], [1.286, 8.941, 16.04], [8.363, 4.504, 21.617], [8.366, 3.248, 23.199], [10.034, 5.657, 19.968], [10.115, 2.101, 23.624], [3.114, 7.348, 23.622], [4.865, 1.777, 21.809], [10.115, 7.352, 23.623], [5.825, 8.178, 19.251], [9.452, 10.067, 14.95], [7.264, 10.317, 17.525], [8.364, 9.753, 21.611], [3.026, 8.683, 19.122], [2.162, 3.045, 18.817], [6.63, 3.135, 19.574], [1.67, 0.267, 17.766], [8.365, 7.028, 21.808], [6.68, 5.64, 19.939], [0.522, 8.284, 18.889], [6.38, 1.734, 17.942], [6.76, 7.261, 16.471], [9.613, 9.9, 17.496], [8.084, 9.061, 16.147], [6.615, 0.663, 22.099], [8.329, 2.646, 17.858], [4.7, 0.446, 17.886], [10.114, 9.792, 23.565], [1.366, 8.499, 23.196], [4.865, 9.75, 21.614], [1.367, 1.78, 21.808], [8.362, 9.916, 19.307], [1.437, 4.699, 19.398], [4.866, 4.501, 21.614], [6.616, 2.099, 23.625], [6.616, 9.79, 23.57], [4.866, 8.496, 23.198], [10.228, 4.025, 18.21], [8.365, 1.78, 21.808], [3.115, 0.663, 22.1], [2.273, 7.93, 17.396], [1.365, 7.029, 21.807], [4.692, 9.776, 19.505], [10.114, 5.914, 22.1], [4.866, 3.248, 23.197], [9.713, 0.243, 13.124], [0.318, 5.275, 13.24], [10.035, 5.132, 11.521], [7.074, 8.075, 13.112], [1.397, 6.12, 17.816], [6.958, 9.14, 14.527], [2.137, 5.873, 13.282], [10.039, 0.385, 19.959], [2.926, 1.749, 15.718], [4.68, 2.982, 18.08], [3.395, 6.216, 14.615], [9.481, 9.04, 9.723], [10.465, 3.58, 14.018], [4.427, 3.679, 14.874], [8.15, 5.856, 15.628], [7.809, 6.55, 14.054], [4.06, 7.846, 16.673], [6.638, 6.88, 18.419], [8.315, 7.959, 18.82], [9.712, 6.833, 11.181], [0.298, 10.484, 16.314], [8.5, 8.825, 12.264], [7.226, 7.458, 10.659]]}, "structure_after_r2SCAN": {"cell_angstrom": [10.5, 10.5, 29.0], "elements": "O O Si O O O O O O Si Si Si Si O O Si O Si O O O Si Si O O Si O O Si O O O O Si O Si Si O O Si O O O O O O O O Si O O O Si O O O O Si Si Si Si O Si Si O O O O O Si O O Hf O O Hf O Hf Hf O O O Hf Hf O O Hf O Hf O Hf O O O Hf O Hf O O O O O Hf O O O O O O O O O O O O O O O O Hf O O Hf Hf O O O Hf O O Hf Hf O O O Hf O O Hf Hf O Hf Hf Hf Ti O Ga Ti O O Ti O O O O O Ga O Ti O O Ti O O Ti O O", "tags": "11001001010010001110111011101010100111100110100101100101011000010011101021212121212121112222221211111221222211121111211111121122221122221221212211111111111111111111111", "positions_angstrom": [[8.907, 3.688, 12.224], [4.483, 8.673, 9.998], [0.344, 5.976, 6.301], [9.718, 9.804, 5.49], [6.493, 3.123, 13.32], [4.152, 6.838, 7.988], [7.251, 0.693, 5.374], [6.887, 5.039, 11.616], [0.529, 8.757, 7.608], [6.822, 0.834, 11.136], [0.458, 9.596, 8.98], [3.5, 6.407, 6.561], [8.775, 8.089, 10.758], [6.832, 5.11, 6.851], [0.654, 3.058, 8.033], [5.507, 4.121, 6.72], [7.057, -0.043, 9.819], [1.669, 8.854, 11.686], [5.165, 5.621, 9.892], [6.113, 8.684, 7.994], [1.728, 2.783, 10.687], [4.349, 4.257, 9.436], [6.689, 5.934, 10.287], [4.323, 5.068, 6.104], [0.481, 9.717, 12.372], [2.875, 2.858, 14.46], [6.4, 4.725, 15.39], [5.189, 3.599, 8.228], [1.331, 3.695, 9.339], [5.562, 2.706, 5.848], [1.768, 7.378, 12.455], [8.28, 10.356, 7.577], [6.824, 2.448, 10.84], [6.818, 10.139, 8.26], [4.544, 0.043, 5.458], [2.964, 3.217, 11.634], [9.494, 3.008, 16.731], [5.459, 0.128, 11.72], [1.472, 8.853, 10.092], [5.759, 1.071, 6.011], [3.595, 9.379, 7.608], [5.222, 8.08, 12.438], [2.809, 4.756, 12.254], [9.48, 6.137, 7.231], [6.22, 2.028, 15.656], [8.721, 3.647, 7.581], [3.735, 7.748, 5.599], [9.225, 4.077, 15.46], [0.486, 8.895, 5.974], [0.274, 4.754, 9.906], [7.819, 5.499, 9.236], [1.92, 6.02, 6.779], [4.563, 8.34, 8.412], [4.314, 3.276, 10.75], [1.916, 9.595, 5.529], [2.79, 4.427, 9.014], [0.292, 7.362, 5.405], [4.565, 9.268, 11.498], [5.869, 3.297, 14.77], [8.717, 0.44, 6.106], [3.476, 9.358, 5.98], [0.119, 4.393, 5.822], [10.071, 3.192, 6.816], [7.297, 3.512, 11.97], [9.642, 1.796, 6.104], [0.574, 0.648, 8.604], [3.086, 9.574, 12.039], [3.088, 2.275, 12.96], [-0.239, 1.808, 16.064], [8.234, 5.179, 7.718], [8.02, 0.819, 12.233], [5.866, 0.78, 7.607], [6.398, 5.788, 21.77], [1.593, 3.832, 14.549], [4.65, 6.901, 21.479], [4.747, 6.117, 15.669], [6.397, 4.415, 23.242], [4.587, 4.227, 19.088], [1.151, 3.124, 22.87], [2.994, 5.551, 19.674], [2.9, 4.415, 23.241], [6.428, 0.277, 19.593], [8.15, 8.374, 22.866], [2.992, 1.624, 17.561], [1.152, 9.629, 21.284], [9.242, 7.162, 16.005], [8.078, 4.08, 19.136], [10.355, 1.705, 13.445], [2.898, 5.788, 21.768], [2.899, 9.665, 23.242], [9.899, 0.541, 21.766], [9.899, 4.417, 23.243], [2.9, 1.974, 23.297], [6.4, 7.224, 23.295], [1.16, 9.81, 19.186], [1.151, 4.379, 21.286], [9.765, 6.706, 17.935], [8.038, 5.403, 17.625], [2.926, 0.426, 19.686], [4.896, 5.562, 17.58], [1.339, 9.035, 15.874], [8.148, 4.379, 21.288], [8.15, 3.124, 22.87], [9.848, 5.518, 19.661], [9.9, 1.976, 23.294], [2.898, 7.224, 23.293], [4.65, 1.653, 21.48], [9.9, 7.227, 23.294], [5.666, 8.028, 19.041], [9.34, 9.967, 14.758], [7.131, 10.223, 17.244], [8.148, 9.629, 21.282], [2.829, 8.632, 18.527], [2.558, 3.158, 18.853], [6.371, 3.019, 19.267], [1.301, 0.523, 17.628], [8.149, 6.904, 21.479], [6.458, 5.488, 19.632], [0.333, 8.117, 18.707], [6.235, 1.626, 17.605], [6.683, 7.092, 16.222], [9.501, 9.771, 17.267], [7.971, 8.936, 15.917], [6.399, 0.538, 21.77], [8.133, 2.589, 17.565], [4.546, 0.346, 17.595], [9.899, 9.667, 23.236], [1.15, 8.374, 22.866], [4.649, 9.626, 21.285], [1.151, 1.656, 21.479], [8.172, 9.798, 19.029], [1.29, 4.637, 19.117], [4.65, 4.377, 21.284], [6.4, 1.974, 23.296], [6.4, 9.665, 23.241], [4.65, 8.372, 22.869], [10.204, 3.67, 18.051], [8.149, 1.655, 21.479], [2.899, 0.538, 21.77], [2.296, 7.633, 16.782], [1.149, 6.904, 21.478], [4.502, 9.596, 19.143], [9.898, 5.789, 21.77], [4.65, 3.123, 22.868], [9.57, 0.179, 12.964], [0.154, 5.204, 13.127], [9.886, 5.109, 11.386], [6.973, 8.041, 12.926], [1.185, 5.958, 17.535], [6.828, 9.088, 14.353], [1.892, 5.823, 13.363], [9.84, 0.258, 19.68], [2.787, 1.745, 15.614], [4.616, 2.898, 17.565], [2.788, 6.265, 15.064], [9.46, 9.037, 9.693], [10.306, 3.476, 13.847], [4.268, 3.769, 14.772], [8.035, 5.785, 15.39], [7.687, 6.51, 13.829], [4.21, 7.83, 16.404], [6.471, 6.74, 18.165], [8.111, 7.86, 18.497], [9.612, 6.838, 11.204], [0.152, 10.456, 16.095], [8.429, 8.892, 12.179], [7.16, 7.478, 10.655]]}, "run_times": ["melt and quench of 2 cells with the learned potential PET-MAD, 64 runs (167 atoms): 2,525 to 5,817 s each on 4 vCPUs (AMD EPYC, Intel Xeon).", "r²SCAN relaxation, 128 runs (167 atoms): 104 to 1,191 s each on 16 vCPUs (AMD EPYC, Intel Xeon).", "HSE06 single point, 4 runs (167 atoms): 773 to 1,158 s each on 16 vCPUs (Intel Xeon)."]}